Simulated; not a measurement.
{"fragment": "SiHOC(CH3)(CHC(CH3)(O))", "formula": "SiC5H8O2", "face": "ScSi(010)", "about": "Part of a network of reactions for the thermal atomic layer deposition of ScSi on itself. The slab was cut from the crystal at rev-vdW-DF2's lattice (a = 3.975, b = 9.870, c = 3.658 Å), and is 7.6 Å thick, with its lowest 50% of atoms held and Sc and Si outermost. In rev-vdW-DF2 it had the lowest surface energy of 26 endings of 9 low-index faces that aren't polar, each in its smallest cell, at chemical potentials midway between those of the film's equilibria with its two neighbouring solids. In rev-vdW-DF2's tests of this slab with Cl, CO and an adatom, a finer k-mesh than the energies' moved an energy of adsorption by up to 0.01 eV (0.6%), a wider cell (where the site was the same) by 0.007 eV (0.3%), and more held layers by 0.02 eV (1.1%), where the percentages are of those energies' mean size. Its low work function can bring the program's warning of density in the vacuum, but 7.5 Å more vacuum moved the energies of HN(CH₃)₂, CH₃ and Br by at most 0.001 eV (0.1% of their binding).", "method": "Plane-wave PAW DFT. rev-vdW-DF2 made the structures and vibrations, from starts that learned potentials proposed, and r²SCAN+rVV10, optB88-vdW and RPBE are single points on those structures. optB88-vdW is close kin to rev-vdW-DF2, so their agreement shows little, and RPBE has no dispersion, so it binds large fragments too weakly. A star marks what is adsorbed. Each fragment is alone in its cell on a clean face, where a film that grows is crowded and rough. Energies are electronic, with no zero-point energy unless they say so. The slab is Sc32Si32, with its lowest 32 atoms held, in a cell of 1.16 nm² by 25 Å, with a dipole correction. Its k-mesh is 2×2 shifted for structures and 3×3 for energies, which are extrapolated from a Gaussian smearing of 0.2 eV. Each energy had a search for lower electronic states. rev-vdW-DF2's also tested for a magnet, and the other methods have spin only where it found one. Free molecules and solids were relaxed in rev-vdW-DF2 too, in cells and meshes of their own, and each method has one cutoff for them and the slab. Atoms count as bonded within 1.22 times the sum of their covalent radii plus 0.1 Å, and hollows of different stacking aren't told apart. Wavenumbers are with the slab held still, so by the reduced mass the stretch of a bond to one of its atoms is too low, by up to about half where that atom is much the lighter.", "search": "The learned potential PET-MAD relaxed 112 starts, which were made by docking it at random sites. It then tried 96 changes to the lowest. Another learned potential relaxed 144 more starts. DFT relaxed 5 of the proposed structures.", "known_errors": ["Against 9 binding energies of H, O and small molecules on Ru, Rh and Ir, derived from measurements, the mean absolute error was 0.33 eV (29% of the mean size) in rev-vdW-DF2, 0.49 (43%) in r²SCAN+rVV10, 0.33 (29%) in optB88-vdW and 0.29 (25%) in RPBE. In rev-vdW-DF2, all of them were too strong. RPBE's error is mostly that of NH₃ and two alkanes, which it binds too weakly or not at all. In rev-vdW-DF2, 7 differences between them of over 0.2 eV (0.61 on average) were 25% off, and 100% had the right sign. So rev-vdW-DF2 missed our pass mark (0.2 eV and 25%, with differences under 50% off and 85% right in sign). Trends between faces are barely tested. No measured case had a halogen, a precursor or a large ligand, or was on Mo or a compound.", "A random 75 early fragments were searched again, about three times as hard and from another seed. In rev-vdW-DF2 that found a state over 0.1 eV lower (3% of a mean formation energy) in 6 of them, by at most 0.8 eV. The larger ones among them had had about 50 to 65 starts on PET-MAD, where later ones have 112."], "first_starts_that_became_something_else_on_PET-MAD": {"acac* + SiH*": 23, "cyclo[C(CH3)CHC(CH3)OSiHO]*": 5, "cyclo[C(CH3)(O)CHC(CH3)OSiH]*": 2, "cyclo[C(CH3)(CHC(CH3)(O))OSiH]*": 2, "others": 5}, "formation_energy_eV": {"reaction": "5 CH4(g) + 2 H2O(g) + SiH4(g) → SiHOC(CH3)(CHC(CH3)(O))* + 10 H2(g)", "rev-vdW-DF2": 1.96, "r²SCAN+rVV10": 2.62, "optB88-vdW": 1.72, "RPBE": 4.62, "range": "2.90 eV, 106% of their mean size (0.90 eV without RPBE)", "signs": "agree"}, "in_rev-vdW-DF2": {"bonded": "C to 1 Sc (×3); O to 1 Sc (×2); C to 2 Sc; Si to 3 Sc and 1 Si; H to 1 Sc", "bonds_to_the_slab_Å": {"C5–Sc(s)": [2.8], "O6–Sc(s)": [2.01], "C7–Sc(s)": [2.44], "C9–Sc(s)": [2.43, 2.68], "C10–Sc(s)": [2.81], "O14–Sc(s)": [2.32], "Si15–Si(s)": [2.43], "Si15–Sc(s)": [2.76, 2.85, 3.29], "H16–Sc(s)": [2.07]}, "own_bonds_Å": {"C1–C5": 1.5, "C5–O6": 1.32, "C5–C7": 1.39, "C7–C9": 1.47, "C9–C10": 1.52, "C9–O14": 1.44, "O14–Si15": 1.79, "Si15–H16": 1.58}, "bader_charge_e": -1.86, "bader_charges_e": {"C1": 0.02, "C5": 0.6, "O6": -1.22, "C7": -0.21, "C9": 0.12, "C10": -0.01, "O14": -1.31, "Si15": 0.8}, "work_function_eV": {"clean": 2.93, "with_it": 3.4}, "d_band_centre_of_the_bonded_atoms_when_clean_eV": 1.38, "largest_move_of_a_slab_atom_Å": 0.38, "wavenumbers_cm-1": "79 94 118 126 173 187 198 224 235 255 269 285 310 346 394 420 467 554 577 620 649 732 804 907 958 989 998 1001 1024 1069 1172 1188 1316 1342 1343 1392 1410 1421 1459 1493 1631 2736 2917 2919 2970 3003 3022 3041", "poses_and_their_eV_above_it_on_the_structures_mesh": [["C to 1 Sc (×3); O to 1 Sc (×2); C to 2 Sc; Si to 3 Sc and 1 Si; H to 1 Sc", 0.0], ["C to 1 Sc (×2); O to 1 Sc (×2); C to 2 Sc; Si to 3 Sc and 1 Si; H to 1 Sc", 0.06], ["O to 1 Sc (×2); C to 1 Sc (×2); C to 2 Sc; H to 1 Sc (×2); Si to 3 Sc and 1 Si", 0.14], ["O to 1 Sc (×2); C to 1 Sc (×2); C to 2 Sc; H to 1 Sc (×2); Si to 3 Sc and 1 Si", 0.19]], "structure_Å": "C1 0.00 0.00 3.34; H2 0.50 0.92 3.67; H3 -0.36 -0.54 4.24; H4 -0.89 0.25 2.74; C5 0.91 -0.90 2.56; O6 0.33 -1.96 2.01; C7 2.28 -0.66 2.52; H8 2.63 0.24 3.04; C9 3.32 -1.57 2.01; C10 3.24 -2.98 2.56; H11 2.22 -3.37 2.46; H12 3.93 -3.71 2.06; H13 3.53 -2.99 3.62; O14 4.68 -1.13 2.20; Si15 5.16 0.52 1.69; H16 6.66 0.07 1.95; Sc(s) 2.09 -0.09 0.15; Sc(s) -0.36 -2.59 0.23; Sc(s) 4.81 -2.44 0.29; Si(s) 4.76 0.08 -0.67; Sc(s) 7.44 0.10 0.03; Sc(s) 4.52 2.69 0.12"}, "run_times": ["a search for a fragment's poses with the learned potential PET-MAD (80 atoms): 900 s on 16 vCPUs (AMD EPYC).", "relaxations with a learned potential, and not DFT (80 atoms): 27 s on one shared H100.", "rev-vdW-DF2 relaxation of a slab, 6 runs (64 to 80 atoms): 66 to 143 s each on 16 vCPUs (AMD EPYC, Intel Xeon).", "rev-vdW-DF2 single point on a slab, with a search for lower electronic states, 4 runs (64 to 80 atoms): 26 to 300 s each on 16 vCPUs (AMD EPYC, Intel Xeon).", "r²SCAN+rVV10 single point on a slab, with a search for lower electronic states, 2 runs (64 to 80 atoms): 99 to 239 s each on 16 vCPUs (AMD EPYC).", "optB88-vdW single point on a slab, with a search for lower electronic states, 2 runs (64 to 80 atoms): 34 to 101 s each on 16 vCPUs (AMD EPYC, Intel Xeon).", "RPBE single point on a slab, with a search for lower electronic states, 2 runs (64 to 80 atoms): 29 to 48 s each on 16 vCPUs (AMD EPYC, Intel Xeon).", "rev-vdW-DF2 force constants of an adsorbate by finite differences in the DFT code, 3 runs (80 atoms): 466 to 920 s each on 16 vCPUs (AMD EPYC, Intel Xeon)."]}